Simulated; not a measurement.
{"formula": "InTiS2", "space_group": "R-3m", "property": "relaxed structure and formation energy", "method": {"name": "r²SCAN", "program": "dft", "known_error": "On compounds other than oxides and halides in our tests, it missed measured formation enthalpies by 0.06 eV per atom and volumes by 1.6% on average. Its competing phases and elements may have used one too. Put on one zero, their energies agreed within 0.13 meV per atom in nine of ten, but about one magnetic run in fifty ended in another state."}, "notes": ["A learned potential took the relaxation's first steps, and DFT finished it. No distortion of lower symmetry was looked for, except any that an order of spins or orbitals brings, so the crystal may be unstable against one.", "The hull is built from a list of measured and predicted phases of these elements, in the same method. Most of those were relaxed by a learned potential and then loosely by DFT, which in a few left the potential's cell as it was.", "In our tests the cohesive energies of 22 transition metals missed by 0.4 eV per atom on average, and a compound carries its elements' errors in proportion.", "The states at the Fermi level are averaged over about 0.1 eV.", "The formation energy is relative to tetragonal In, ω-Ti (lower in r²SCAN than its usual form) and orthorhombic S₈.", "Our list of phases has no other structure of this formula, so none was compared."], "values": {"formation_energy_eV_per_atom": -1.186, "energy_above_hull_meV_per_atom": 19, "cohesive_energy_eV_per_atom": 4.43, "band_gap_eV": 0.0, "states_at_fermi_level_per_eV_per_atom": 0.53, "unenhanced_sommerfeld_coefficient_mJ_per_K2_per_mol_of_atoms": 1.24, "density_g_per_cm3": 4.41, "volume_Å3_per_atom": 21.36, "magnetic_order": "none", "dimensions_of_bonding": 3, "is_polar": false, "nearest_neighbours_Å": {"Ti–S": 2.42, "In–S": 2.86}, "neighbours": {"In": "2 S at 2.86 Å (180° apart) and 6 In at 3.39 Å", "Ti": "6 S at 2.42 Å and 6 Ti at 3.39 Å [TiS₆ octahedron]", "S": "3 Ti at 2.42 Å and 1 In at 2.86 Å"}, "lowest_mixture_of_other_formulas": [{"formula": "Ti3S4", "space_group": "P6_3/m", "share_of_atoms": 0.583, "formation_energy_eV_per_atom": -1.663, "structure_is_by_analogy": true}, {"formula": "InS", "space_group": "P6_3/mmc", "share_of_atoms": 0.333, "formation_energy_eV_per_atom": -0.707, "structure_is_by_analogy": true}, {"formula": "In", "share_of_atoms": 0.083}], "energy_above_that_mixture_meV_per_atom": 19}, "structure": {"cell": {"a": 3.388, "c": 25.78}, "sites": [["In", "3a", 0, 0, 0], ["Ti", "3b", 0, 0, 0.5], ["S", "6c", 0, 0, 0.1111]], "relaxed_in": "r²SCAN", "before_relaxation": {"source": "a calculated one from the Alexandria database", "space_group": "R-3m", "cell": {"a": 3.392, "c": 26.025}, "sites": [["In", "3a", 0, 0, 0], ["Ti", "3b", 0, 0, 0.5], ["S", "6c", 0, 0, 0.1111]]}}, "notes_on_the_results": {"notes": ["Through its 6 S, Ti shares edges with 6 Ti. That count leaves out In.", "The InS in the mixture lies 5 meV per atom below a measured form, which is in space group Pnnm (COD 1540925).", "The relaxed crystal is itself among the listed phases, one from Alexandria.", "Weak moments appear on a coarse mesh of k-points, but not on the finest."]}, "run_times": {"relaxation_and_ground_state": ["The learned potential PET-MAD, first guess at the structure, which DFT may not use (4 atoms): 14 s on 4 vCPUs (Intel Xeon).", "r²SCAN single point, 6 runs: from 7 s (4 atoms, 432 k-points, light settings) to 12 s (8 atoms, 256 k-points, spin-polarised, light settings) on 4 vCPUs, summing to 54 s.", "r²SCAN single point, 2 runs (8 atoms, spin-polarised, light settings): 7 s (216 k-points) and 8 s (256 k-points) on 16 vCPUs (AMD EPYC).", "r²SCAN relaxation, 4 runs (4 atoms, 5 steps): from 9 s (578 k-points, spin-polarised) to 20 s (2,646 k-points, spin-polarised) on 16 vCPUs (AMD EPYC), summing to 55 s.", "r²SCAN single point with band energies (4 atoms, 675 k-points, bands at 267 k-points): 14 s on 4 vCPUs (AMD EPYC).", "Together these used 24 vCPU-minutes."]}}